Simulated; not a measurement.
{"formula": "NiCoSnF6", "space_group": "P312", "property": "refractive index and optical absorption", "method": {"name": "r²SCAN+U by independent particles, moved to HSE06's gap, without excitons, local fields, phonons or spin–orbit coupling", "program": "dft", "known_error": "We have no test on magnets, and in our tests on 54 other crystals with direct gaps over 1.2 eV, it missed the refractive index measured below the gap by 3% on average."}, "notes": ["In a magnet one shift for all transitions is crude, and those within an ion's own shell, which colour many such crystals, are missing.", "The onsets share the error of HSE06's gap. In our tests on 44 magnetic insulators of 3d metals, HSE06 missed the measured gap, mostly an edge of absorption, by 0.7 eV on average, and was usually too wide.", "The remaining notes are on the crystal's structure and ground state.", "In our tests on five chlorides and bromides, the gap in r²SCAN with a U was up to 1.5 eV too narrow. We have tested no fluoride, whose gap may be several eV too narrow.", "r²SCAN+U can choose the wrong magnetic order, or give one to a crystal that really has none."], "structure": {"cell": {"a": 5.327, "c": 5.112}, "sites": [["Ni", "1a", 0, 0, 0], ["Co", "1c", "1/3", "2/3", 0], ["Sn", "1f", "2/3", "1/3", 0.5], ["F", "6l", 0.0232, 0.3285, 0.2133]], "relaxed_in": "r²SCAN+U (U = 2.4 eV on Ni and 2.3 eV on Co)", "starting_structure": "a calculated one from the Alexandria database"}, "values": {"refractive_index_at_long_wavelengths": 1.67, "electronic_permittivity": 2.79, "refractive_index_at_589_nm": 1.7, "birefringence_at_long_wavelengths": 0.004, "birefringence_at_589_nm": 0.004, "abbe_number": 31, "onset_of_direct_absorption_at_1_per_μm_eV": 4.83, "onset_above_band_gap_eV": 0.26, "onset_of_direct_absorption_at_10_per_μm_eV": 5.24, "direct_absorption_at_589_nm_per_μm": 0, "efficiency_of_an_ideal_solar_cell_0.5_μm_thick_by_direct_absorption_percent": 0.0}, "ground_state": {"method": "r²SCAN+U", "program": "dft", "energy_above_hull_meV_per_atom": 56, "magnetic_order": "antiferromagnetic"}, "notes_on_the_results": {"notes": ["Every transition is moved up by 1.15 eV, which makes the least direct gap 4.58 eV, as in HSE06. That is also its band gap.", "The transition across r²SCAN+U's least direct gap is forbidden or nearly so: its Kane energy 2|p|²/m is under 0.01 eV. The first transition at that point whose mean Kane energy is 1 eV or more lies 1.27 eV higher.", "Some polarisation reaches 1 per μm at 4.80 eV, and at 4.96 eV all of them do, a spread of 0.16 eV. By axis, it is first reached at 4.80 eV across c and 4.96 eV along c.", "Up to 12 eV, the mean ε₂, smoothed, has peaks of 3.0 at 7.2 eV and 2.3 at 9.4 eV."]}, "run_times": {"this_property": ["HSE06 single point with band energies (18 atoms, 32 k-points, bands at 2 k-points, spin-polarised): 73 s on 16 vCPUs (AMD EPYC).", "r²SCAN+U single point with independent-particle optics, 2 runs (18 atoms, 196 k-points, spin-polarised): 52 s (1 k-point for the optics, 49 empty bands) and 10 min (75 empty bands) on 16 vCPUs (AMD EPYC).", "Together these used 3.3 vCPU-hours."]}}